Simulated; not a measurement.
{"formula": "C4H12CuN10O8", "space_group": "P2_1/c", "property": "electric field gradients and quadrupole couplings", "method": {"name": "r²SCAN+rVV10", "program": "dft", "known_error": "In our tests on 74 crystals, none a known magnet or with a U, 83 quadrupole couplings lay typically 10% from the measured ones, but small ones can be far off, and in four salts with nearly degenerate d orbitals Fe's Mössbauer splittings were mostly 1.6 to 3 times too large."}, "notes": ["The gradients are for atoms at rest. Vzz is the tensor's principal value of largest size. A coupling is the size of eQVzz/h, for the isotope's tabulated quadrupole moment Q (Stone, IAEA, INDC(NDS)-0833, 2021). A site's number counts its element's sites in the structure's order.", "The gradients are those of the magnetic state, whose order, uneven filling of the orbitals or slight distortion can give a site a gradient or an asymmetry that the structure's symmetry forbids. Where it makes a site's atoms differ, the largest is given. An NQR line leaves out the hyperfine field of that order, which would split it.", "Our tests had no ²H, and no ¹⁴N in a molecule. Where water or a CH₃, NH₃ or NH₄ group turns, a measured coupling is an average, and can be far smaller.", "The remaining notes are on the crystal's structure and ground state.", "Without a U, the gap in r²SCAN+rVV10 of a compound with moments on an open d shell can be several times too narrow.", "r²SCAN+rVV10 can choose the wrong magnetic order, or give one to a crystal that really has none."], "caution": "Some of these results are doubtful; see the notes after them.", "structure": {"cell": {"a": 6.792, "b": 7.241, "c": 12.696, "beta": 95.16}, "sites": [["Cu", "2a", 0, 0, 0], ["C", "4e", 0.3011, 0.258, 0.1065], ["C", "4e", 0.4822, 0.7108, 0.874], ["O", "4e", 0.1815, 0.6381, 0.3514], ["O", "4e", 0.2252, 0.5031, 0.8489], ["O", "4e", 0.4552, 0.0154, 0.8453], ["O", "4e", 0.4769, 0.5928, 0.1024], ["N", "4e", 0.116, 0.6636, 0.6177], ["N", "4e", 0.1906, 0.1845, 0.6812], ["N", "4e", 0.2287, 0.1718, 0.0219], ["N", "4e", 0.3666, 0.636, 0.356], ["N", "4e", 0.4034, 0.534, 0.8734], ["H", "4e", 0.017, 0.7355, 0.1312], ["H", "4e", 0.0412, 0.1937, 0.6693], ["H", "4e", 0.147, 0.5909, 0.6859], ["H", "4e", 0.244, 0.727, 0.6023], ["H", "4e", 0.2571, 0.1327, 0.7496], ["H", "4e", 0.3302, 0.155, 0.9684]], "relaxed_in": "r²SCAN+rVV10", "starting_structure": "a measured one from the Crystallography Open Database"}, "values": {"sites": {"Cu": {"Vzz_1e21_V_per_m2": -4.34, "asymmetry": 0.17, "Vzz_axis": "at 87° to its shortest bond (to N)", "isotope": "63Cu", "quadrupole_coupling_size_MHz": 23.1, "highest_NQR_line_MHz": 11.6}, "C1": {"Vzz_1e21_V_per_m2": 2.5, "asymmetry": 0.46}, "C2": {"Vzz_1e21_V_per_m2": -3.67, "asymmetry": 0.75}, "O1": {"Vzz_1e21_V_per_m2": 21.4, "asymmetry": 0.91, "isotope": "17O", "quadrupole_coupling_size_MHz": 13.2, "highest_NQR_line_MHz": 3.55}, "O2": {"Vzz_1e21_V_per_m2": -20.9, "asymmetry": 0.97, "isotope": "17O", "quadrupole_coupling_size_MHz": 13.0, "highest_NQR_line_MHz": 3.44}, "O3": {"Vzz_1e21_V_per_m2": 21.6, "asymmetry": 0.8, "isotope": "17O", "quadrupole_coupling_size_MHz": 13.4, "highest_NQR_line_MHz": 3.65}, "O4": {"Vzz_1e21_V_per_m2": 20.8, "asymmetry": 0.99, "isotope": "17O", "quadrupole_coupling_size_MHz": 12.8, "highest_NQR_line_MHz": 3.4}, "N1": {"Vzz_1e21_V_per_m2": -4.72, "asymmetry": 0.04, "isotope": "14N", "quadrupole_coupling_size_MHz": 2.33, "highest_NQR_line_MHz": 1.77}, "N2": {"Vzz_1e21_V_per_m2": -6.59, "asymmetry": 0.37, "isotope": "14N", "quadrupole_coupling_size_MHz": 3.26, "highest_NQR_line_MHz": 2.74}, "N3": {"Vzz_1e21_V_per_m2": 4.14, "asymmetry": 0.72, "isotope": "14N", "quadrupole_coupling_size_MHz": 2.05, "highest_NQR_line_MHz": 1.91}, "N4": {"Vzz_1e21_V_per_m2": 2.15, "asymmetry": 0.16, "isotope": "14N", "quadrupole_coupling_size_MHz": 1.07, "highest_NQR_line_MHz": 0.841}, "N5": {"Vzz_1e21_V_per_m2": 1.64, "asymmetry": 0.55, "isotope": "14N", "quadrupole_coupling_size_MHz": 0.81, "highest_NQR_line_MHz": 0.72}, "H1": {"Vzz_1e21_V_per_m2": 3.44, "asymmetry": 0.08, "isotope": "2H", "quadrupole_coupling_size_MHz": 0.238, "highest_NQR_line_MHz": 0.183}, "H2": {"Vzz_1e21_V_per_m2": 3.31, "asymmetry": 0.18, "isotope": "2H", "quadrupole_coupling_size_MHz": 0.229, "highest_NQR_line_MHz": 0.182}, "H3": {"Vzz_1e21_V_per_m2": 3.4, "asymmetry": 0.07, "isotope": "2H", "quadrupole_coupling_size_MHz": 0.235, "highest_NQR_line_MHz": 0.181}, "H4": {"Vzz_1e21_V_per_m2": 3.47, "asymmetry": 0.06, "isotope": "2H", "quadrupole_coupling_size_MHz": 0.24, "highest_NQR_line_MHz": 0.184}, "H5": {"Vzz_1e21_V_per_m2": 3.3, "asymmetry": 0.18, "isotope": "2H", "quadrupole_coupling_size_MHz": 0.228, "highest_NQR_line_MHz": 0.181}, "H6": {"Vzz_1e21_V_per_m2": 3.38, "asymmetry": 0.11, "isotope": "2H", "quadrupole_coupling_size_MHz": 0.234, "highest_NQR_line_MHz": 0.182}}}, "ground_state": {"method": "r²SCAN+rVV10", "program": "dft", "energy_above_hull_meV_per_atom": 464, "magnetic_order": "ferromagnetic", "kind_of_order_is_decided_in_this_method": false}, "notes_on_the_results": {"notes": ["By Löwdin's projections, Cu's d orbitals hold 9.33 electrons, and dxy + dx²−y² − (dxz + dyz)/2 − dz² is −0.53, with z along the axis of Vzz. These counts move charge from anions to cations, so they compare only between sites with like neighbours, and to about 0.03 electron. A positive imbalance makes Vzz more positive, but uneven p orbitals, which aren't counted, often outweigh it.", "Where the asymmetry is near 1, Vzz's sign and axis say little.", "The remaining notes are on the crystal's structure and ground state.", "Its volume ends 6% smaller than in the measured structure from which it began. The calculation leaves out thermal and zero-point expansion.", "The magnetic order is undecided, since the lowest states are too close to rank with confidence."]}, "run_times": {"this_property": ["r²SCAN+rVV10 single point with electric field gradients (70 atoms, 75 k-points, spin-polarised): 2.6 min on 16 vCPUs (Intel Xeon).", "r²SCAN+rVV10 single point (70 atoms, 75 k-points, spin-polarised): 2.3 min on 16 vCPUs (Intel Xeon).", "Together these used 78 vCPU-minutes."]}}